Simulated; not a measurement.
{"formula": "Y3ZrAl8", "space_group": "R3m", "property": "optical response and colour of a metal", "method": {"name": "r²SCAN", "program": "dft", "known_error": "In our tests on 21 metals, its reflectance near 633 nm missed the measured one by 4 percentage points in the median, but by 19 to 28 in copper, TiN and AuAl₂, and in an earlier test by 38 in VN."}, "notes": ["The spectrum is that of independent particles, without local fields or spin–orbit coupling. The free electrons' damping isn't calculated, but taken as 0.1 eV. The transitions between bands are smeared by 0.1 eV, and their lifetimes, which would smooth peaks and dips, are left out.", "A reflectance is a flat surface's at normal incidence, and the colour is that of its mirror reflection in daylight. They and ε are means over polarisations. The film is free-standing and has that mean ε, and the sunlight is AM1.5G. The sphere is far smaller than the wavelength, and a value for a range is a mean over photon energy.", "The lowest plasmon is taken as the first energy at which ε₁ rises through zero with an ε₂ under 2, or under 5 if that zero is sharp. The strongest peak of energy loss can lie far higher. Over 8 eV ε₁ often grazes zero, so the plasmon can be many eV wide, and another zero could have counted. Its energy hasn't been tested against measurement."], "values": {"unscreened_plasma_energy_of_free_electrons_eV": 2.84, "least_unscreened_plasma_energy_over_polarisations_eV": 2.37, "polarisation_of_plasmon_and_onset": "across c", "lowest_plasmon_eV": 15.02, "interband_onset_eV": null, "reflectance_percent": {"450 nm": 56, "550 nm": 62, "633 nm": 61, "650 nm": 59}, "permittivity_at_633_nm": {"ε1": 5.4, "ε2": 36}, "interband_ε2": {"0.5 eV": 39, "0.75 eV": 35, "1 eV": 30, "1.25 eV": 28, "1.5 eV": 35, "2 eV": 36, "3 eV": 16, "5 eV": 8.3}, "colour_CIELAB": {"L*": 83, "a*": -1, "b*": 5, "C*": 5}, "sunlight_absorbed_by_an_opaque_piece_percent": 42, "daylight_through_a_10_nm_film_percent": 15, "width_of_hyperbolic_range_eV": 0.0, "absorption_of_a_small_sphere_in_water_um2_per_um3": {"400 to 700 nm": 12, "700 to 1350 nm": 3.6}, "mean_interband_ε2_from_800_to_2500_nm": 32}, "structure": {"cell": {"a": 5.488, "c": 26.902}, "sites": [["Y", "3a", 0, 0, 0], ["Y", "3a", 0, 0, 0.1256], ["Y", "3a", 0, 0, 0.5013], ["Zr", "3a", 0, 0, 0.6258], ["Al", "3a", 0, 0, 0.3129], ["Al", "3a", 0, 0, 0.8132], ["Al", "9b", 0.1664, 0.8336, 0.8981], ["Al", "9b", 0.1675, 0.8325, 0.3948]], "relaxed_in": "r²SCAN", "starting_structure": "a calculated one from the Alexandria database"}, "ground_state": {"method": "r²SCAN", "program": "dft", "energy_above_hull_meV_per_atom": 17, "magnetic_order": "none"}, "notes_on_the_results": {"notes": ["The free electrons' plasma energy is 2.84 eV (3.0 across c and 2.4 along c). The plasmon is given for light polarised across c, where the crystal conducts best. That polarisation's ε₁ first rises through zero at 0.59 eV, but with an ε₂ of 40 that is too damped to count as a plasmon. The lowest zero that is sharp, or has little loss, is the plasmon at 15.02 eV.", "For light polarised across c, the ε₂ of the transitions between bands is already over 1 at 0.3 eV, the lowest energy that is looked at, so no onset is given. A clear window, in which it stays under 1 just above the plasmon, is looked for only where the plasmon lies under 5 eV.", "The absorption of a small sphere of it in water has no strong, clear peak between 0.5 and 5 eV, but rises to 54 μm² per μm³ by 5 eV. The sphere's plasmon needs ε₁ near −3.5 and a small ε₂."]}, "run_times": {"this_property": ["r²SCAN single point with independent-particle optics (12 atoms, 256 k-points, 88 empty bands, k·p interpolation between the k-points): 45 min on 4 vCPUs (AMD EPYC)."]}}